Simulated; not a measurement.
{"step": "Ni(CH2CHCH2)2* → Ni(CH2CHCH2)(CH2CHCH)* + H*", "covered_by": "CH3*, 6 in the cell, or 5.2 a nm²", "face": "NiSi(111)", "about": "Part of a network of reactions for the thermal atomic layer deposition of NiSi on itself. The slab was cut from the crystal at rev-vdW-DF2's lattice (a = 5.156, b = 3.364, c = 5.600 Å), and is 8.2 Å thick, with its lowest 57% of atoms held and Ni and Si outermost. In rev-vdW-DF2 it had the lowest surface energy, by only 1 to 3%, of 39 endings of 9 low-index faces that aren't polar, each in its smallest cell, at chemical potentials midway between those of the film's equilibria with its two neighbouring solids. In rev-vdW-DF2's tests of this slab with Cl, CO and an adatom, a finer k-mesh than the energies' moved an energy of adsorption by up to 0.01 eV (0.8%), a wider cell (where the site was the same) by 0.009 eV (0.7%), and more held layers by 0.03 eV (2.3%), where the percentages are of those energies' mean size.", "method": "Plane-wave PAW DFT in our DFT code. rev-vdW-DF2 made the structures and vibrations, from starts that learned potentials proposed, and r²SCAN+rVV10, optB88-vdW and RPBE are single points on those structures. optB88-vdW is close kin to rev-vdW-DF2, so their agreement shows little. RPBE has no dispersion, so it binds large fragments too weakly, to the slab and to each other. A star marks what is adsorbed. Energies are electronic, with no zero-point energy unless they say so. PET-MAD ran with D3 dispersion. The slab is Ni42Si48, with its lowest 51 atoms held, in a cell of 1.16 nm² by 25 Å, with a dipole correction. Its k-mesh is 2×2 shifted for structures and 3×3 shifted for energies, which are extrapolated from a Gaussian smearing of 0.2 eV. Each energy had a search for lower electronic states. rev-vdW-DF2's also tested for a magnet, and the other methods have spin only where it found one. In a bond or a structure the slab's atoms are marked (s) and the layer's (l), and z is from the slab's highest atom under the layer alone. Atoms count as bonded within 1.22 times the sum of their covalent radii plus 0.1 Å, and hollows of different stacking aren't told apart. Wavenumbers are with the slab held still, so by the reduced mass the stretch of a bond to one of its atoms is too low, by up to about half where that atom is much the lighter. The layer is held still too, so the stretch of a heavy atom's bond to one of its light atoms can be several times too low. The layer's copies are spectators, and whatever the equation names is added to them. Every structure has that same count, which stay whole on the slab but are arranged anew, and its energy is taken against the layer alone, as its own search arranged it, which needn't be the lowest way. What is added can squeeze the spectators into the rest of a small cell, which can cost more than on a wide face at this coverage. Only a metal atom that is added, bare or in a complex, may bond to spectators, and not if one of its ligands is their like. Any other bond to one counts as another species, and so as another step. Whether such a layer would form, or last at a process's temperature, isn't tested here. Each reactant and product is at its lowest found, in a cell of its own with the whole layer. But Ni(CH2CHCH2)2* was sought by landing the free molecule, so a lower form may lie behind a barrier. A path may pass through such a form, and the values still count from the given one.", "the_layer_alone_in_rev-vdW-DF2": {"copies_by_their_bonds": {"C to 1 Si": 6}}, "search": "The learned potential PET-MAD began 18 scans and 40 guesses with the bonds half made, tried tops in 112 further arrangements of the spectators, and refined the lowest. DFT tried 3 of its lowest paths, and a lower one may exist. Moves between sites, of the spectators too, are taken to be faster than the step.", "known_errors": ["Against 15 barriers of small molecules on Ru, Rh, Ir and NiAl, derived from measurements (three are those of functionals that match molecular beams, one of them RPBE), the mean absolute error was 0.41 eV (46% of the mean size) in rev-vdW-DF2, 0.50 (55%) in r²SCAN+rVV10, 0.35 (39%) in optB88-vdW and 0.16 (18%) in RPBE. On average rev-vdW-DF2 put the 7 from the gas 0.56 eV (77%) too low, the 5 splittings on the surface 0.29 eV (31%) too low and the 3 recombinations 0.28 eV (22%) too high. In rev-vdW-DF2, 29 differences between them of over 0.2 eV (0.87 on average) were 58% off, and 86% had the right sign. So rev-vdW-DF2 missed our pass mark (0.2 eV and 25%, with differences under 50% off and 85% right in sign). RPBE met it. Trends between faces are barely tested. No measured case had a halogen, a precursor or a large ligand, or was on Mo or a silicide.", "In all 26 whole reactions that were checked against tabulated enthalpies (of metal halides, carbonyls and RuO₄), all four methods put the way from the gaseous precursor to the film too far uphill, by a mean 1.6 to 1.9 eV a molecule (47% to 57% of the mean size). Their spread doesn't show this error, and how it's shared among the steps is unknown.", "That check is of clean faces. Among spectators only two values were checked, water's binding among O on Ru and CO's barrier to burning among O on Rh (with 0.44 of a layer, against the measured 0.5), and the mean absolute error was 0.18 eV (20% of the mean size) in rev-vdW-DF2, 0.33 (37%) in r²SCAN+rVV10, 0.18 (21%) in optB88-vdW and 0.27 (30%) in RPBE. These are too few for a pass.", "A lower arrangement may exist. A fragment that is no step's reactant has seldom had such a start.", "Of 161 random states and tops on covered faces, a search twice as long from another seed found one lower by over 0.1 eV for 29 (18%), by 1.12 eV at most, and only a higher one for 25. It found one for 1 of the 2 that had none.", "In 14 random cases with no spin in the narrower cells, VASP's r²SCAN+rVV10 gave the saddles' heights over their two ends within 0.008 eV of this program's on average (1.0% of their mean size), and 0.04 eV at worst."], "outcome": "The top is a saddle that was converged on DFT's forces, with a negative curvature along its mode. DFT relaxations from its two sides gave the structures before and after it. Those could stop at 0.05 eV/Å, so either may be a shelf and no true minimum.", "top_above_the_reactants_eV": {"covered": {"rev-vdW-DF2": 1.42, "r²SCAN+rVV10": 1.28, "optB88-vdW": 1.62, "RPBE": 3.12, "range": "1.84 eV, 99% of their mean size (0.34 eV without RPBE)"}, "clean": {"rev-vdW-DF2": 1.21, "r²SCAN+rVV10": 1.24, "optB88-vdW": 1.21, "RPBE": 1.26}}, "top_above_the_free_molecule_eV": {"covered": {"rev-vdW-DF2": 0.94, "r²SCAN+rVV10": 0.73, "optB88-vdW": 0.97, "RPBE": 3.47, "range": "2.74 eV, 179% of their mean size (0.24 eV without RPBE)", "signs": "agree"}, "clean": {"rev-vdW-DF2": -1.99, "r²SCAN+rVV10": -2.32, "optB88-vdW": -2.04, "RPBE": -0.53}}, "rise_of_the_top_from_the_clean_face_eV": {"rev-vdW-DF2": 2.93, "r²SCAN+rVV10": 3.05, "optB88-vdW": 3.01, "RPBE": 4.0, "range": "1.07 eV, 33% of their mean size (0.12 eV without RPBE)", "signs": "agree"}, "entrance": "PET-MAD pressed the molecule through the layer onto the slab and lifted it off in several ways, and DFT relaxed only the highest point of the lowest one or two, with the height of its centre held and springs that keep its bonds from stretching far, which can raise it. A point whose layer then moved by over 0.8 Å is passed over, so the easiest way in may be lower. It lay 4.3 Å from the slab, and at 0.48 eV against the free molecule in rev-vdW-DF2. It was still 1.4 Å above the layer there, so that energy probably comes from bending the molecule or rearranging the layer, which weren't told apart. It may be a real cost of getting ready to bind, or may be the search's. The layer moved by up to 0.3 Å in that relaxation, so a point further in may lie higher.", "rates": {"about": "By transition-state theory, at kT/h over the highest in free energy of the top and the two sides, with no tunnelling, diffusion or count of equivalent paths. Where two fragments meet, a constant is per site, and is to be multiplied by both coverages. The adsorbate's atoms vibrate harmonically on a rigid slab, with imaginary modes and those under 50 cm⁻¹ raised to that, which understates the entropy of what is loosely bound. They leave out the layer's own vibrations and the entropy of its arrangements. The products apart have no energy here, so no rise to them is counted.", "°C": [200, 300, 400], "forward": {"rev-vdW-DF2_zero_point_change_to_the_top_eV": -0.13, "rev-vdW-DF2_prefactor_over_the_top_at_300_°C_per_s": "4.5e+09", "log10_rate_constant_per_s": {"rev-vdW-DF2": [-4.0, -1.7, 0.0], "r²SCAN+rVV10": [-2.6, -0.5, 1.0], "optB88-vdW": [-6.2, -3.5, -1.5], "RPBE": [-22.2, -16.7, -12.8], "range": [19.6, 16.2, 13.8], "range_without_RPBE": [3.6, 3.0, 2.5]}}, "from_the_gas": {"about": "Of an ideal gas that is trapped at every collision, and then either leaves or takes this step, on 15 sites a nm². It assumes a free way to where the path begins, which may be a ready hole in the layer, so the real chance may be orders of magnitude lower.", "collisions_per_site_and_s_at_10_Pa": [6800.0, 6200.0, 5700.0], "log10_chance_per_collision_if_the_way_in_is_free": {"rev-vdW-DF2": [-16.0, -14.4, -13.2], "r²SCAN+rVV10": [-13.8, -12.6, -11.6], "optB88-vdW": [-16.4, -14.7, -13.4], "RPBE": [-43.0, -36.6, -32.1], "range": [29.2, 24.0, 20.5], "range_without_RPBE": [2.6, 2.1, 1.8]}}}, "in_rev-vdW-DF2": {"apart": {"Ni(CH2CHCH2)2*": "it lies clear of the slab", "H*": "H to 1 Ni and 1 Si"}, "along_the_path": {"before": {"eV_against_the_top_on_the_structures_mesh": -0.38, "parting_C2–H4_Å": 1.09, "bonded": "Ni to 1 Ni and 3 Si; C to 1 Si (×2)"}, "top": {"eV_against_the_top_on_the_structures_mesh": 0.0, "parting_C2–H4_Å": 1.38, "bonded": "Ni to 1 Ni and 2 Si; C to 1 Si (×3); H to 1 Si"}, "after": {"eV_against_the_top_on_the_structures_mesh": -0.79, "parting_C2–H4_Å": 2.49, "bonded": "Ni to 1 Ni and 2 Si; C to 1 Si (×3); H to 1 Si"}}, "at_the_top": {"bonds_to_the_slab_Å": {"Ni1–Si(s)": [2.28, 2.35], "Ni1–Ni(s)": [2.64], "C2–Si(s)": [1.98], "H4–Si(s)": [1.78], "C7–Si(s)": [1.95], "C15–Si(s)": [1.96]}, "own_bonds_Å": {"Ni1–C2": 2.18, "C2–H4": 1.38, "Ni1–C5": 2.05, "C2–C5": 1.42, "C5–C7": 1.49, "Ni1–C10": 2.06, "Ni1–C13": 2.17, "C10–C13": 1.39, "C13–C15": 1.5}, "bader_charge_e": -1.88, "bader_charges_e": {"Ni1": 0.14, "C2": -0.64, "C5": -0.09, "C7": -0.59, "C10": -0.13, "C13": -0.07, "C15": -0.57}, "work_function_eV": {"the_layer_alone": 4.12, "with_it": 3.62}, "wavenumbers_cm-1": "1064i 94 151 161 204 219 226 250 278 288 331 390 402 425 455 491 544 568 641 677 718 802 884 889 908 937 943 994 1054 1071 1084 1103 1126 1178 1184 1249 1269 1355 1372 1387 1393 1499 2833 2918 2957 2963 2988 3009 3015 3044 3127", "to_the_nearest_spectators_Å": ["H16–H(l) 1.93", "H12–H(l) 1.95", "H16–H(l) 1.98"], "structure_Å": "Ni1 0.00 0.00 1.01; C2 -0.34 -2.11 1.45; H3 -1.26 -2.30 2.02; H4 0.20 -3.26 0.94; C5 0.71 -1.51 2.20; H6 0.54 -1.39 3.28; C7 2.14 -1.61 1.77; H8 2.49 -2.65 1.92; H9 2.77 -0.98 2.41; C10 -0.15 1.57 2.33; H11 -0.86 1.22 3.08; H12 -0.44 2.49 1.81; C13 1.18 1.18 2.41; H14 1.42 0.51 3.23; C15 2.38 1.82 1.79; H16 2.64 2.74 2.34; H17 3.24 1.14 1.94; Si(s) -0.42 1.56 -0.59; Si(s) -0.78 -1.69 -0.43; Ni(s) -2.30 0.03 -0.29; Si(s) 1.04 -4.07 -0.40; Si(s) 2.51 -1.19 -0.10; Si(s) 2.48 2.20 -0.13; H(l) 1.05 3.82 2.51; H(l) -2.21 3.17 2.24; H(l) 3.72 4.40 2.32"}}, "notes": ["Ni(CH2CHCH2)2* is bound differently on the clean face (Ni to 2 Ni and 1 Si; C to 1 Si (×2)), so the two faces' values are of unlike states.", "The two faces' tops are bound in unlike ways, so their difference includes a change of path.", "In RPBE the reactant lies above the free molecule at this structure, so barriers and rates from that state mean little there."], "notes_on_the_results": {"doubts": ["The top, with the layer, moves an atom of the slab by about 0.8 Å, so it doesn't simply lie on the face as that was cut."]}, "run_times": ["a search for a fragment's layers with the learned potential PET-MAD (154 atoms): 2,962 s on 16 vCPUs (AMD EPYC).", "anneals by molecular dynamics, and relaxations with a learned potential, and not DFT (114 atoms): 121 s on one shared H100.", "relaxations with a learned potential, and not DFT (114 atoms): 2 s on one shared H100.", "rev-vdW-DF2 relaxation of a slab in our DFT code, 5 runs (114 atoms): 107 to 240 s each on 16 vCPUs (AMD EPYC).", "rev-vdW-DF2 single point on a slab in our DFT code, with a search for lower electronic states, 3 runs (114 to 131 atoms): 39 to 334 s each on 16 vCPUs (AMD EPYC).", "a search for a fragment's poses with the learned potential PET-MAD (107 atoms): 1,981 s on 16 vCPUs (AMD EPYC).", "a search for a step's saddles with the learned potential PET-MAD, 2 runs (107 to 131 atoms): 1,349 to 2,273 s each on 16 vCPUs (AMD EPYC).", "a search for a fragment's poses among spectators with the learned potential PET-MAD (131 atoms): 1,314 s on 16 vCPUs (Intel Xeon).", "rev-vdW-DF2 search for a saddle and its ends in our DFT code, with the learned potential PET-MAD choosing the steps (131 atoms): 1,249 s on 16 vCPUs (Intel Xeon).", "r²SCAN+rVV10 single point on a slab in our DFT code, with a search for lower electronic states, 2 runs (114 to 131 atoms): 222 to 296 s each on 16 vCPUs (AMD EPYC, Intel Xeon).", "optB88-vdW single point on a slab in our DFT code, with a search for lower electronic states, 2 runs (114 to 131 atoms): 64 to 71 s each on 16 vCPUs (AMD EPYC).", "RPBE single point on a slab in our DFT code, with a search for lower electronic states, 2 runs (114 to 131 atoms): 58 to 71 s each on 16 vCPUs (AMD EPYC, Intel Xeon).", "rev-vdW-DF2 force constants of an adsorbate by finite differences in our DFT code, 3 runs (131 atoms): 672 to 1,205 s each on 16 vCPUs (AMD EPYC, Intel Xeon)."]}